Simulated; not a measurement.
{"formula": "Cu2HgGeSe3S", "space_group": "Cm", "property": "lattice thermal conductivity", "of": {"temperature_K": 600}, "method": {"name": "the phonons' Boltzmann equation with three-phonon, four-phonon and isotope scattering but none by electrons, and wave-like tunnelling between branches, on forces from r²SCAN", "program": "The DFT code, phono3py 4.13 and FourPhonon 1.3, with our own scripts for the force constants", "known_error": "In our tests near 300 K, some in PBEsol, crystals that were too anharmonic for this method or had imaginary modes came out at 0.3 to 4 times the measured value."}, "notes": ["Se and S are ordered here on sites with like surroundings, over which a real sample may mix them at random. The conductivity is the ordered model's. Scattering by disorder is left out, so the disordered alloy's may be several times lower, above all where it mixes unlike masses.", "In r²SCAN the crystal has no gap, or one of under 0.1 eV. Heat that electrons carry, which is most of a good metal's, is left out, and so is their scattering of phonons. In our test, InAs, InSb and black phosphorus, whose calculated gaps are under 0.1 eV, came within 13% of their measured conductivities. Cu, TiC and θ-TaN came within 15% of the lattice's part in published calculations that have that scattering, but W was 4 times as high. Al was about 2 to 3.5 times as high as published even without it. TiN, HfN, TaC and NbC, which were checked for their high values, were 4 to 9 times as high as published lattice parts.", "An element's sites are numbered in the order in which the structure lists them.", "The supercells' electrons are smeared by 0.2 eV, which weakens any anomaly that comes from the Fermi surface.", "Wavevectors q are in the reciprocal axes of the conventional cell.", "The values leave out spin–orbit coupling.", "The remaining notes are on the crystal's structure and ground state.", "r²SCAN puts Cu's and Ag's filled d levels too high, so such a compound's gap is typically 0.6 to 1.1 eV too narrow, and can close."], "caution": "Some of these results are doubtful; see the notes after them.", "values": {"conductivity_W_per_m_K": null}, "structure": {"cell": {"a": 8.075, "b": 8.102, "c": 6.767, "beta": 126.16}, "sites": [["Cu", "4b", 0, 0.2353, 0], ["Hg", "2a", 0.4936, 0, 0.4832], ["Ge", "2a", 0.9997, 0, 0.481], ["Se", "2a", 0.631, 0, 0.2065], ["Se", "4b", 0.1321, 0.2291, 0.7593], ["S", "2a", 0.0923, 0, 0.2219]], "relaxed_in": "r²SCAN", "starting_structure": "a calculated one from the Open Quantum Materials Database"}, "ground_state": {"method": "r²SCAN", "program": "dft", "energy_above_hull_meV_per_atom": 11, "magnetic_order": "none"}, "notes_on_the_results": {"notes": ["The conductivity isn't settled, since in displacements as large as thermal motion's at 600 K the cubic forces are 33.8% of the harmonic ones, and we trust force constants of the lattice at rest only up to 30%. The fitted force constants give no imaginary phonon.", "Its phonons' widths are on average 10.8% of their frequencies, where we trust this perturbation theory only up to 8%. Without four-phonon scattering, whose calculated rates are unsure once they are so high, the mean width would be 7.0%. The solution itself came to 0.73 W/(m K), as a mean over directions. That and the figures below may be far off, and count as no values. In our tests, crystals that were too anharmonic mostly came out at 0.4 to 0.9 times their measured conductivities, but CuI at 4 times. The force constants were fitted to the forces in 178 randomly displaced supercells, without the long-range forces of Born charges, which need a gap.", "By direction, the solution came to 0.78 W/(m K) along a, 0.78 along b and 0.70 along c, and its principal values are 0.62, 0.78 and 0.78. The lowest lies 8° from the normal to a and b.", "The heat capacity is 1.83 MJ/(m³ K). In displacements as large as classical thermal motion's, the cubic forces are 34% of the harmonic ones. The strongest bonds set that figure, which says little of a loosely held atom. Over all the modes, most of which carry little heat, the phonons' widths are on average 10.8% of their frequencies, and would be 7.0% without four-phonon scattering. Four-phonon collisions make 36% of the scattering of those that carry the heat.", "Half of the heat is carried by phonons below 23 cm⁻¹, and nine tenths below 83, in a spectrum that reaches 344 and whose widest gap runs from 290 to 336. Half is carried by free paths of over 27 nm, in modes that hold 0.27% of the heat capacity. Half is carried by phonons that are faster than 1.8 km/s, and half by those that live longer than 13 ps. These medians follow whichever modes still carry the heat, so more scattering can raise them.", "By frequency, in steps of 20 cm⁻¹ from zero, the shares of the heat are 44, 27, 9, 8, 6 and 4%, with 2% above 120. By branch, counted from the lowest at each wavevector, the first 6 carry 34, 25, 12, 4, 4 and 4%, and the other 18 together 16%.", "These are the 8 modes with the largest shares of the heat on this mesh of 1,458 wavevectors, each with its number of equivalent wavevectors, its frequency, speed and lifetime, and their joint share: branch 2 at q = (0, 1/9, 0), ×2, 11 cm⁻¹, 2.3 km/s, 96 ps, 4.2%; branch 1 at q = (1/9, 1/9, −1/9), ×4, 13 cm⁻¹, 2.1 km/s, 51 ps, 4.0%; branch 1 at q = (1/9, 1/9, 0), ×4, 12 cm⁻¹, 2.1 km/s, 45 ps, 3.6%; branch 1 at q = (1/9, 0, 0), ×2, 10 cm⁻¹, 1.8 km/s, 88 ps, 3.1%; branch 2 at q = (1/9, 0, 0), ×2, 10 cm⁻¹, 1.8 km/s, 68 ps, 2.4%; branch 1 at q = (1/9, 0, −1/9), ×2, 10 cm⁻¹, 1.7 km/s, 74 ps, 2.4%; branch 1 at q = (0, 1/9, 0), ×2, 7 cm⁻¹, 1.5 km/s, 120 ps, 2.3%; branch 2 at q = (1/9, 1/9, −1/9), ×4, 17 cm⁻¹, 2.1 km/s, 29 ps, 2.2%. The modes nearest Γ also stand for the longer waves that the mesh misses, so their shares, and those of the lowest frequencies, depend on the mesh. The four-phonon rates are sampled at random, so the lifetime and share of a mode that is scattered mostly that way can be far off.", "It would be 52% higher without four-phonon scattering, the same with one isotope of each element, and the same by relaxation times, which treat every collision as resisting the flow. Tunnelling between modes gives 21% of it, or 0.16 W/(m K), which is left out of the shares of the heat above. Our own correction for the longest sound waves, which phono3py's mesh samples poorly, gives 13% of the conductivity. In grains of 100 nm, whose walls scatter every phonon, it is 0.56 W/(m K), or 77% as much. Of the heat in those grains, tunnelling aside, half is carried below 28 cm⁻¹ and nine tenths below 95, and the lowest three branches carry 61%. With the bulk crystal's tunnelling, the conductivity within such a grain is 0.60 W/(m K) along a, 0.60 along b and 0.55 along c. Tunnelling isn't calculated again for the mean values without four-phonon scattering, with one isotope of each element and in grains, but is held at 0.16 W/(m K).", "By the fitted force constants, the lowest optical mode at Γ is 36 cm⁻¹, moving the atoms mostly along a, with 52% of its kinetic energy on Hg, 24% on Cu and 23% on Se (20% on Se2); and the lowest mode of the waves that double the cell, at q = (0, 0, 1/2), is 30 cm⁻¹, moving the atoms mostly along a, with 79% of its kinetic energy on Hg and 11% on Se. Under 40 cm⁻¹ the fit can be off by tens of cm⁻¹, and can hide a weak instability.", "At 600 K its phonons are strongly damped. Heat then also shifts their frequencies, which is left out, and can change the value by a third or more.", "A separate calculation of its harmonic spectrum, by frozen waves, found no imaginary mode at its own wavevectors."]}, "run_times": {"this_property": ["Drawing of randomly displaced supercells: 2 s on 4 vCPUs (AMD EPYC).", "r²SCAN single point, 182 runs: from 17 s (24 atoms, 32 k-points) to 79 s (40 atoms, 60 k-points) on 16 vCPUs (AMD EPYC), summing to 1.7 h.", "phono3py and FourPhonon, phonon Boltzmann transport with three-phonon scattering and randomly sampled four-phonon processes, after a fit of force constants to given forces (8 atoms, 1,458 three-phonon q-points): 5.3 min on 16 vCPUs (AMD EPYC).", "Together these used 28 vCPU-hours."]}}